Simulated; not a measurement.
{"formula": "Pt3GaO8", "space_group": "R-3m", "property": "magnetic moments under pressure", "method": {"name": "r²SCAN+rVV10, from cells of slightly less and more volume with the shape and atoms relaxed, at 0 K", "program": "dft", "known_error": "In our tests of r²SCAN on three strongly magnetic metals, the net moment's fall with pressure was within 12% of the measured one in two of them, but three times too small in YFe₂, and in 29 crystals whose d ln m/d ln V was 1 or more, another meta-GGA found no magnetic order in half, and typically differed by a factor of two in the rest."}, "notes": ["Its molecules, chains or layers are only weakly bound to one another, so the modulus, and any slope per GPa, is rough.", "The values leave out spin–orbit coupling.", "The remaining notes are on the crystal's structure and ground state.", "Without a U, r²SCAN+rVV10 can turn an insulating oxide or halide with moments into a metal.", "r²SCAN+rVV10 can give a metal moments that are too large, or that the real one lacks, and can choose the wrong order."], "values": {"log_moment_slope_with_log_volume": 0.04, "hydrostatic_bulk_modulus_GPa": 52.9}, "structure": {"cell": {"a": 6.154, "c": 12.693}, "sites": [["Pt", "9d", 0.5, 0, 0.5], ["Ga", "3b", 0, 0, 0.5], ["O", "6c", 0, 0, 0.2421], ["O", "18h", 0.166, 0.834, 0.0934]], "relaxed_in": "r²SCAN+rVV10", "starting_structure": "a calculated one from the Alexandria database"}, "ground_state": {"method": "r²SCAN+rVV10", "program": "dft", "energy_above_hull_meV_per_atom": 134, "magnetic_order": "ferromagnetic", "kind_of_order_is_decided_in_this_method": false}, "notes_on_the_results": {"notes": ["With 2% less and more volume (steps of 0.02 in ln V), and the shape and atoms relaxed, in the same magnetic order, the pressure changes by +1.19 and −0.93 GPa, which is a bulk modulus of 52.9 GPa. Each 1% of volume changes a by 0.04% and c by 0.92%.", "The integral of the spin density's size, which is 0.09 μB per atom, changes by −0.10% when squeezed and by +0.07% when stretched, so d ln m/d ln V is 0.04. The net moment doesn't change.", "The remaining notes are on the crystal's structure and ground state.", "The crystal's relaxation began in space group C2/m with 12 atoms in the primitive cell, and ended within 0.03 Å of the higher symmetry of space group R-3m.", "The ground state's Fermi level lies about 0.2 eV below a gap of about 2.0 eV, with 1 hole between them for every 12 atoms."]}, "run_times": {"this_property": ["r²SCAN+rVV10 relaxation in a fixed cell, 7 runs (12 atoms, 648 k-points, spin-polarised): from 13 s (1 step) to 63 s (5 steps) on 16 vCPUs (AMD EPYC), summing to 4.5 min."]}}